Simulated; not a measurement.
{"material": "amorphous SiO₂/largely crystalline HfO₂ with an oxide layer of 50% Lu and 50% Sr", "family": "dipole layers between amorphous silica and largely crystalline hafnia", "design": {"dopant": "Sr", "codopant": "Lu", "share": 50}, "added_cations_1e14_per_cm2": {"Lu": 3.63, "Sr": 3.63}, "method": "Learned potentials made this structure. NEP89 quenched the two films, and PET-MAD relaxed them, and then, with every mass set to 25 u, melted the middle of the stack at 5000 K, held it at 3200 K for 4.5 ps, cooled it to 1400 K in 9 ps and then to 100 K, and relaxed it. r²SCAN at 500 eV (PAW, Γ point, dipole correction) then relaxed it for up to 12 steps, towards 0.12 eV/Å. Atoms tagged 0 stayed where the potentials put them, and those tagged 2 moved as one body. The undoped stacks' and crystalline oxides' values were calculated beforehand in the DFT code, with the same PAW files. A threshold shift is the vacuum step of a blank, which is the same stack with a layer of HfO₂, less this stack's.", "check_against_measurements": "This method missed its check: for six elements, differences between mean shifts were 0.32 V off, where 0.25 was allowed and predicting no change gives 0.44. That supports a large change's direction, and not its size. The other quantities are unchecked. No measured shift was compared for Lu. Measured with Sr alone, in other stacks: the most negative of five caps of unknown dose (Kirsch et al., Applied Physics Letters, 2008), whose shifts were 0.25 to 0.6 V in size (Sivasubramani et al., VLSI Symposium 2007).", "limits": "There is no silicon channel, gate metal or fixed charge, and the layer was put at the interface by hand. The potentials have no explicit long-range electrostatics. PET-MAD's energies favour large dipoles more than r²SCAN's do, so it probably exaggerates differences between layers. The slab's free faces can set its gap. The melt's height is fixed by an assumed volume for each oxide, which the added thickness mostly repeats.", "note": "This is one small glass. Its step scatters from glass to glass by 0.6 to 1.2 V, depending on the layer, so only the mean of many is a prediction. A state's shares are as the DFT code divides it among the atoms, and another division would give other shares.", "zero_of_the_shifts": "The blank only adds HfO₂ to HfO₂, which should shift nothing, yet its vacuum step lies 0.26 ± 0.05 V from that of the stack with no layer, for an unknown cause. So the zero of these shifts is unsure by about that much, and those from the blank were mostly more negative than the measured ones.", "threshold_shift_of_all_cells_V": {"mean": -0.801, "standard_error": 0.08, "cells": 128, "mean_from_the_stack_with_no_layer": -0.537}, "r2SCAN": {"vacuum_step_hafnia_less_silica_eV": -0.763, "slab_gap_eV": 2.907, "highest_filled_state_shares": {"O": 0.91, "Si": 0.0, "Hf": 0.0, "Lu": 0.05, "Sr": 0.03}, "lowest_empty_state_shares": {"O": 0.39, "Si": 0.0, "Hf": 0.61, "Lu": 0.0, "Sr": 0.0}, "threshold_shift_V": -0.845, "largest_force_left_eV_per_angstrom": 1.681, "dopants": {"Lu": {"effective_coordination_number": 5.55, "oxygen_bond_angstrom": 2.227, "share_of_its_oxygens_on_Si": 0.42, "share_of_its_oxygens_on_Hf": 0.63}, "Sr": {"effective_coordination_number": 4.99, "oxygen_bond_angstrom": 2.481, "share_of_its_oxygens_on_Si": 0.42, "share_of_its_oxygens_on_Hf": 0.47}}, "Si_O_Si_bridges": 44, "oxygens_on_one_Si": 9, "O_O_bonds": 0}, "structure_from_the_learned_potentials": {"cell_angstrom": [10.5, 10.5, 29.0], "elements": "O O O Si O Si O Si O O O Si Si O Si O Si O O Si O O O Si Si O O O Si Si O Si O Si O Si O Si O Si O O Si O Si O O O O Si O O O O O O O O O O Si O Si O Si O O O O O Si O Hf Hf O Hf O O O O O O Hf O Hf Hf O Hf O Hf O O O O O Hf Hf Hf O O Hf O Hf O O O O Hf Hf O O O Hf O O O Hf O O Hf O O O Hf O O O O O O Hf O Hf O O O Hf O O Hf O O Hf O O O Lu O Lu O O Sr O Sr Sr O O Lu O Sr O Lu", "tags": "111010011010001111101001000000111001010101100100101101010011110010001110222112122122121111221112111212121121212122121122212221212111212212121221111111111111111111", "positions_angstrom": [[2.587, 5.84, 10.014], [4.389, 10.481, 9.653], [5.735, 8.414, 10.032], [3.048, 6.274, 8.486], [5.688, 5.696, 9.802], [3.704, 4.766, 6.021], [3.866, 1.414, 7.531], [4.088, 8.854, 9.944], [3.119, 9.052, 14.255], [5.513, 8.206, 5.406], [7.032, 5.11, 12.028], [8.765, 9.824, 6.339], [5.03, 0.634, 8.348], [2.208, 0.648, 5.582], [3.612, 8.169, 13.02], [9.644, 9.217, 18.258], [6.294, 7.114, 9.212], [9.427, 6.293, 11.328], [8.969, 1.781, 9.729], [8.962, 6.721, 6.53], [4.372, 5.448, 12.0], [8.94, 5.704, 7.81], [10.147, 10.12, 5.494], [2.794, 5.676, 11.637], [7.987, 1.631, 8.325], [7.657, 6.452, 5.559], [0.04, 3.918, 8.967], [5.44, 9.821, 7.456], [5.764, 9.775, 5.849], [8.961, 4.293, 8.606], [3.926, 8.886, 11.596], [7.882, 4.385, 15.558], [8.749, 8.889, 11.602], [3.611, 1.467, 5.931], [2.461, 5.691, 5.418], [5.645, 4.845, 11.172], [8.666, 0.412, 7.528], [10.125, 2.838, 10.318], [1.766, 6.825, 7.664], [1.098, 8.787, 8.852], [6.324, 6.992, 7.603], [7.984, 4.499, 9.836], [4.761, 2.457, 12.513], [6.371, 1.542, 8.398], [6.106, 6.777, 5.998], [7.856, 7.288, 9.615], [8.414, 3.063, 7.676], [5.112, 5.533, 5.595], [2.367, 8.912, 9.727], [1.471, 6.856, 6.056], [7.66, 5.669, 14.671], [10.314, 8.178, 9.507], [4.819, 0.511, 5.254], [1.845, 4.497, 12.221], [8.879, 8.308, 6.935], [5.291, 3.26, 11.146], [3.632, 4.993, 7.641], [3.628, 3.132, 5.608], [2.487, 6.982, 12.588], [0.938, 2.247, 11.046], [9.061, 7.746, 10.59], [5.113, 3.252, 13.891], [1.202, 9.896, 6.001], [1.726, 8.403, 5.521], [8.502, 4.959, 11.32], [1.096, 9.805, 7.605], [4.09, 7.516, 8.684], [7.354, 10.024, 5.522], [9.472, 3.684, 11.604], [3.138, 2.224, 12.458], [1.637, 2.851, 12.432], [10.402, 6.494, 5.788], [4.101, 9.434, 23.312], [9.358, 9.429, 23.324], [5.248, 0.681, 23.746], [3.072, 9.435, 19.526], [1.985, 4.179, 19.904], [0.321, 2.429, 21.927], [1.765, 9.497, 17.988], [5.573, 5.933, 21.927], [5.244, 4.184, 23.741], [5.087, 1.01, 16.279], [4.097, 5.931, 23.311], [8.104, 2.43, 21.741], [5.604, 0.732, 18.246], [1.439, 0.681, 22.209], [6.873, 4.148, 20.046], [0.626, 7.781, 17.908], [4.47, 9.384, 17.862], [8.27, 5.828, 19.683], [0.324, 9.431, 21.929], [8.099, 5.933, 21.74], [1.65, 0.628, 20.089], [9.417, 4.151, 19.835], [4.239, 7.748, 19.778], [1.433, 7.68, 22.205], [5.971, 4.172, 18.182], [2.891, 2.27, 19.55], [7.183, 7.723, 20.029], [2.807, 0.686, 23.685], [0.364, 0.605, 18.195], [0.001, 7.676, 23.739], [2.942, 6.085, 19.576], [5.243, 7.682, 23.742], [5.568, 7.45, 16.317], [6.914, 0.669, 20.074], [8.062, 0.682, 23.702], [5.69, 7.598, 18.297], [4.098, 2.431, 23.314], [4.203, 0.655, 19.716], [2.846, 5.928, 21.722], [9.153, 4.393, 16.548], [1.435, 4.179, 22.207], [2.852, 9.442, 21.724], [3.57, 5.276, 15.259], [5.579, 9.434, 21.932], [8.431, 2.406, 19.567], [7.08, 5.977, 18.098], [2.804, 4.182, 23.68], [9.355, 2.427, 23.324], [0.318, 5.928, 21.924], [0.138, 7.63, 16.073], [8.058, 7.682, 23.697], [6.689, 4.182, 22.223], [0.0, 4.178, 23.742], [7.047, 2.296, 18.088], [2.851, 2.429, 21.723], [9.473, 0.683, 19.794], [2.804, 7.683, 23.674], [9.851, 6.459, 18.76], [8.177, 9.586, 19.618], [8.258, 2.888, 14.815], [9.353, 5.927, 23.323], [6.945, 9.527, 18.01], [8.057, 4.18, 23.697], [8.107, 9.439, 21.741], [10.196, 2.576, 15.592], [0.005, 0.678, 23.744], [1.69, 7.733, 20.043], [6.693, 0.682, 22.226], [6.755, 10.02, 14.714], [5.578, 2.432, 21.933], [6.688, 7.682, 22.224], [4.595, 5.639, 18.516], [1.958, 1.895, 17.881], [5.088, 7.672, 13.543], [0.308, 4.439, 18.133], [6.353, 4.088, 16.184], [5.432, 5.878, 14.72], [1.853, 6.113, 17.904], [4.466, 2.838, 18.381], [6.532, 9.417, 12.257], [9.876, 2.418, 18.019], [1.424, 5.989, 14.877], [8.688, 9.053, 15.89], [0.814, 2.587, 13.796], [10.257, 0.669, 16.183], [6.428, 1.652, 14.718], [1.09, 3.834, 16.18], [3.359, 3.022, 15.889], [5.62, 1.111, 12.718], [4.846, 9.313, 15.556]]}, "structure_after_r2SCAN": {"cell_angstrom": [10.5, 10.5, 29.0], "elements": "O O O Si O Si O Si O O O Si Si O Si O Si O O Si O O O Si Si O O O Si Si O Si O Si O Si O Si O Si O O Si O Si O O O O Si O O O O O O O O O O Si O Si O Si O O O O O Si O Hf Hf O Hf O O O O O O Hf O Hf Hf O Hf O Hf O O O O O Hf Hf Hf O O Hf O Hf O O O O Hf Hf O O O Hf O O O Hf O O Hf O O O Hf O O O O O O Hf O Hf O O O Hf O O Hf O O Hf O O O Lu O Lu O O Sr O Sr Sr O O Lu O Sr O Lu", "tags": "111010011010001111101001000000111001010101100100101101010011110010001110222112122122121111221112111212121121212122121122212221212111212212121221111111111111111111", "positions_angstrom": [[2.568, 5.757, 9.945], [4.386, 10.481, 9.641], [5.806, 8.45, 9.838], [3.048, 6.274, 8.486], [5.82, 5.673, 9.624], [3.704, 4.766, 6.021], [3.866, 1.414, 7.531], [4.132, 8.832, 9.856], [3.589, 8.721, 14.146], [5.513, 8.206, 5.406], [7.025, 5.102, 11.926], [8.765, 9.824, 6.339], [5.03, 0.634, 8.348], [2.208, 0.648, 5.582], [3.925, 7.885, 12.834], [10.367, 8.793, 17.735], [6.448, 7.111, 9.191], [9.652, 6.086, 11.296], [9.015, 1.716, 9.677], [8.962, 6.721, 6.53], [4.495, 5.002, 11.661], [8.94, 5.704, 7.81], [10.147, 10.12, 5.494], [2.961, 5.414, 11.478], [7.987, 1.631, 8.325], [7.657, 6.452, 5.559], [0.04, 3.918, 8.967], [5.44, 9.821, 7.456], [5.764, 9.775, 5.849], [8.961, 4.293, 8.606], [4.009, 8.736, 11.476], [8.659, 3.862, 14.816], [9.248, 8.645, 11.759], [3.611, 1.467, 5.931], [2.461, 5.691, 5.418], [5.883, 4.663, 10.862], [8.666, 0.412, 7.528], [10.214, 2.764, 10.219], [1.766, 6.825, 7.664], [1.147, 8.738, 8.814], [6.324, 6.992, 7.603], [8.144, 4.442, 9.975], [5.206, 2.18, 12.004], [6.371, 1.542, 8.398], [6.106, 6.777, 5.998], [7.94, 7.327, 9.789], [8.414, 3.063, 7.676], [5.112, 5.533, 5.595], [2.398, 8.921, 9.688], [1.471, 6.856, 6.056], [8.688, 4.834, 13.482], [10.405, 7.998, 9.409], [4.819, 0.511, 5.254], [2.045, 4.212, 12.074], [8.879, 8.308, 6.935], [5.754, 3.055, 10.702], [3.632, 4.993, 7.641], [3.628, 3.132, 5.608], [2.793, 6.688, 12.484], [1.134, 2.115, 10.69], [9.331, 7.544, 10.638], [5.627, 2.909, 13.404], [1.202, 9.896, 6.001], [1.726, 8.403, 5.521], [8.674, 4.788, 11.638], [1.096, 9.805, 7.605], [4.09, 7.516, 8.684], [7.354, 10.024, 5.522], [9.647, 3.441, 11.599], [3.57, 2.052, 11.876], [2.016, 2.535, 12.019], [10.402, 6.494, 5.788], [4.834, 9.023, 22.705], [10.09, 9.018, 22.717], [5.98, 0.27, 23.139], [3.799, 9.01, 18.943], [2.697, 3.772, 19.302], [1.054, 2.018, 21.321], [2.482, 9.072, 17.416], [6.306, 5.522, 21.32], [5.976, 3.773, 23.134], [5.666, 0.63, 15.748], [4.83, 5.52, 22.705], [8.836, 2.018, 21.134], [6.324, 0.332, 17.659], [2.171, 0.27, 21.603], [7.587, 3.724, 19.415], [1.301, 7.379, 17.324], [5.214, 8.933, 17.328], [9.002, 5.404, 19.091], [1.057, 9.02, 21.322], [8.831, 5.522, 21.134], [2.373, 0.207, 19.503], [10.125, 3.716, 19.249], [4.955, 7.313, 19.201], [2.166, 7.269, 21.599], [6.713, 3.773, 17.537], [3.63, 1.863, 18.959], [7.899, 7.314, 19.41], [3.54, 0.275, 23.078], [1.089, 0.16, 17.673], [0.733, 7.264, 23.132], [3.652, 5.679, 18.958], [5.976, 7.27, 23.136], [6.314, 6.954, 15.733], [7.627, 0.303, 19.462], [8.794, 0.27, 23.096], [6.414, 7.124, 17.716], [4.831, 2.02, 22.707], [4.921, 0.245, 19.113], [3.579, 5.517, 21.116], [9.898, 4.066, 15.812], [2.167, 3.768, 21.6], [3.585, 9.031, 21.117], [4.218, 4.894, 14.758], [6.311, 9.023, 21.326], [9.115, 1.996, 18.954], [7.833, 5.549, 17.507], [3.536, 3.771, 23.073], [10.088, 2.016, 22.717], [1.051, 5.517, 21.317], [0.724, 7.224, 15.523], [8.791, 7.271, 23.09], [7.422, 3.771, 21.616], [0.733, 3.767, 23.135], [7.749, 1.918, 17.414], [3.584, 2.018, 21.116], [10.169, 0.291, 19.215], [3.537, 7.272, 23.068], [10.599, 6.007, 18.195], [8.872, 9.187, 19.002], [8.888, 2.25, 14.381], [10.085, 5.516, 22.716], [7.678, 9.193, 17.381], [8.79, 3.769, 23.09], [8.84, 9.028, 21.135], [10.854, 2.074, 15.169], [0.737, 0.267, 23.137], [2.41, 7.316, 19.444], [7.426, 0.271, 21.62], [7.3, 9.661, 14.196], [6.31, 2.02, 21.326], [7.421, 7.271, 21.617], [5.34, 5.231, 17.934], [2.669, 1.464, 17.327], [5.452, 7.357, 13.102], [1.066, 4.011, 17.614], [7.13, 3.901, 15.468], [6.025, 5.387, 14.011], [2.571, 5.716, 17.277], [5.18, 2.484, 17.801], [6.916, 9.102, 11.862], [10.552, 2.002, 17.391], [1.925, 5.423, 14.586], [9.49, 8.783, 15.054], [1.364, 2.013, 13.379], [10.998, 0.16, 15.681], [6.956, 1.236, 14.16], [1.787, 3.324, 15.704], [3.981, 2.579, 15.376], [6.035, 0.807, 12.175], [5.487, 8.852, 15.129]]}, "run_times": ["melt and quench of 2 cells with the learned potential PET-MAD, 64 runs (162 atoms): 1,963 to 6,374 s each on 4 vCPUs (AMD EPYC, Intel Xeon).", "r²SCAN relaxation, 128 runs (162 atoms): 132 to 959 s each on 16 vCPUs (AMD EPYC, Intel Xeon).", "HSE06 single point, 4 runs (162 atoms): 443 to 1,154 s each on 16 vCPUs (AMD EPYC, Intel Xeon)."]}